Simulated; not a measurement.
{"formula": "Sr2MgZn3Ga4", "space_group": "P-4m2", "property": "Bader charges", "method": {"name": "r²SCAN, with Bader's analysis of the density", "program": "our DFT code", "known_error": "In our tests on over 100 crystals, our DFT code's and VASP's mean charges of an element differed by 0.01 e in the median, and by about 0.3 e at most, in perchlorates, where our DFT code's match a calculation with all the electrons."}, "notes": ["Sites are numbered by element in the order of the structure's list, and are given only where an element's atoms differ by 0.05 e or more.", "A Bader charge is not an oxidation state: in a salt it's usually smaller, and in an alloy it also counts how the atoms share the space.", "Our own script averages the atoms' charges, and gives any maximum of the density on a bond between two like atoms of a non-metal or metalloid to those atoms.", "Electrons between the atoms, as in an electride, count as an atom's unless the density has a maximum there."], "structure": {"cell": {"a": 4.36, "c": 11.053}, "sites": [["Sr", "2g", 0, 0.5, 0.2571], ["Mg", "1a", 0, 0, 0], ["Zn", "1b", 0.5, 0.5, 0], ["Zn", "2g", 0, 0.5, 0.6306], ["Ga", "1c", 0.5, 0.5, 0.5], ["Ga", "1d", 0, 0, 0.5], ["Ga", "2g", 0, 0.5, 0.859]], "relaxed_in": "r²SCAN", "starting_structure": "a calculated one from the Alexandria database"}, "values": {"mean_charges_e": {"Sr": 1.36, "Mg": 1.45, "Zn": -0.39, "Ga": -0.75}, "charges_of_unlike_sites_e": {"Zn1": -0.43, "Zn2": -0.37, "Ga1": -0.29, "Ga2": -0.29, "Ga3": -1.21}, "mean_basin_volumes_Å3": {"Sr": 19.5, "Mg": 7.4, "Zn": 20.6, "Ga": 25.5}}, "ground_state": {"method": "r²SCAN", "program": "our DFT code", "energy_above_hull_meV_per_atom": 39, "magnetic_order": "none"}, "run_times": {"this_property": ["Our DFT code, r²SCAN single point with Bader charges (10 atoms, 384 k-points): 30 s on 4 vCPUs (AMD EPYC)."]}}